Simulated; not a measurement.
{"formula": "Nb2AlC", "space_group": "P6_3/mmc", "property": "the elastic constants, and the bulk, shear and Young's moduli", "method": {"name": "small strains, starting from the crystal as relaxed in r²SCAN", "program": "VASP 6.6.1", "run_in": "r²SCAN", "as_run": ["VASP strained the relaxed crystal, in r²SCAN."], "in_general": "The cell is strained slightly along each independent direction, its atoms are relaxed, and the elastic constants are read from the stresses, in the ground state's own method and magnetic order. The moduli are Hill's means for a dense polycrystal at 0 K. They say how a perfect crystal gives at first, and nothing of when it yields or breaks. Our DFT code, VASP or ABINIT gives the forces and stresses, and our own scripts fit the constants to them. Outside our DFT code they also relax the atoms, and they correct VASP's stress for its cutoff."}, "notes": ["VASP strained the relaxed crystal, in r²SCAN."], "values": {"bulk_modulus_in_GPa": 186, "shear_modulus_in_GPa": 120, "Young's_modulus_in_GPa": 296}, "structure": {"cell": {"a": 3.104, "c": 13.938}, "sites": [["Nb", "4f", "1/3", "2/3", 0.5896], ["Al", "2c", "1/3", "2/3", 0.25], ["C", "2a", 0, 0, 0]], "relaxed_in": "r²SCAN", "starting_structure": "a calculated one from the Materials Project"}, "notes_on_the_results": {"notes": ["Elastic constants in GPa (atoms relaxed under strains of about 2%, x along a and y in the plane of a and b): C₁₁ = 328, C₁₂ = 106, C₁₃ = 124, C₃₃ = 312, C₄₄ = 147.", "A polycrystal, by Hill's mean: bulk modulus 186 GPa, shear modulus 120 GPa, Young's modulus 296 GPa, Poisson's ratio 0.23."]}, "run_times": {"this_calculation": ["The learned potential PET-OMat, finite-difference Hessian to precondition DFT's relaxation, 4 runs (8 atoms): 8 s each on 4 vCPUs (AMD EPYC), summing to 32 s.", "VASP, r²SCAN relaxation in a fixed cell for the elastic constants, 2 runs (8 atoms, 2,420 k-points, 3 steps): 7.5 to 8.2 min each on 16 vCPUs (AMD EPYC).", "VASP, r²SCAN relaxation in a fixed cell for the elastic constants, 2 runs (8 atoms, 2,420 k-points, 3 steps): 27 to 32 min each on 32 vCPUs.", "Together these used 35 vCPU-hours."]}}